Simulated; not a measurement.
{"material": "amorphous Be₀.₉Hf₀.₁O₁.₁ on GaN", "family": "amorphous insulators on GaN and silicon carbide", "design": {"channel": "GaN", "host": "Be", "guest": "Hf", "share": 0.1, "nitrogen": 0}, "what": "one cell of amorphous Be₀.₉Hf₀.₁O₁.₁", "formula": "Be60Hf7O74", "method": "Quenched from the melt with the learned potential PET-MAD, which also gave the vibrations, and relaxed with its cell in r²SCAN (our DFT code). The gap with vibrations is from one snapshot, so its difference from the gap at rest is noisy. A gap is at Γ. It passes over one filled level for every 20 anions, and up to as many empty ones that are spread over fewer than ten atoms. The optical permittivity is from r²SCAN in VASP.", "check_against_measurements": {"summary": "Barriers for holes were compared with 18 photoemission values from three groups, mostly of simple oxides on GaN. A change of insulator within one group's values was 0.63 eV off, against 1.03 eV for predicting no change, but among the metal oxides alone it was hardly better than predicting no change. Barriers for electrons failed the same check (1.6 eV off, no better than no change), and oxynitrides, the interface's own dipole and the other properties are unchecked.", "properties": {"barrier for holes": {"bar": "missed, with an error in a change of 0.63 eV, where 0.5 was allowed and predicting no change gives 1.03", "least_change_taken_as_resolved": "0.65 eV"}}, "failed": {"barrier for electrons": "an error in a change of 1.63 eV, against a bar of 0.50 and 1.60 for predicting no change"}}, "known_limit": "Against 12 measured cases on GaN and SiC, ten of this method's conduction edges were within about 0.8 eV, as often high as low. MgO's was about 3 eV too low, and that of an oxide of Al and Ti 1.5 eV too high. So a change in the barrier for electrons between insulators was no better than predicting none.", "caveats": ["By our own rule, a cell is partly crystallised if its cations' strongest Bragg peak is over half a perfect crystal's. Glassy ones have 0.15 to 0.4 of it, and some lie between.", "The hybrid's gaps of these glasses can miss those of real films by about 2 eV either way. Silica's is 9.9 eV against a measured 8.9 (Afanas'ev and Stesmans, 2000), and MgO's barriers on GaN are 2.3 eV for holes and 0.1 for electrons, against a measured 1.2 and 2.8 (Supardan and colleagues, 2019)."], "quench_ps": 15.0, "partly_crystallised": false, "density_g_cm3": 3.705, "optical_permittivity_zz": 2.93, "gap_ev": {"r2scan": 5.133, "hse06": 6.301, "dielectric_dependent_pbe0": 7.972, "dielectric_dependent_pbe0_with_vibrations": 7.69}, "cations": {"Be": {"anions_around": 3.517, "median_bond_angstrom": 1.606}, "Hf": {"anions_around": 6.143, "median_bond_angstrom": 2.103}}, "largest_force_left_ev_angstrom": 0.052, "structure_from_learned_potential": {"lattice_angstrom": [[10.981, 0.0, 0.0], [0.0, 10.981, 0.0], [0.0, 0.0, 10.981]], "sites_fractional": [["Be", 0.8812, 0.883, 0.6952], ["O", 0.8031, 0.6104, 0.9479], ["O", 0.3976, 0.1378, 0.617], ["Be", 0.685, 0.7018, 0.2703], ["O", 0.6003, 0.1835, 0.233], ["Be", 0.2017, 0.32, 0.6063], ["Be", 0.2329, 0.2637, 0.0422], ["O", 0.0779, 0.4206, 0.3529], ["O", 0.2566, 0.3072, 0.7341], ["Be", 0.0072, 0.1942, 0.5864], ["O", 0.7608, 0.3675, 0.1491], ["O", 0.1448, 0.442, 0.5716], ["O", 0.4721, 0.7809, 0.0201], ["Be", 0.1509, 0.0063, 0.0383], ["O", 0.5483, 0.2252, 0.8231], ["O", 0.7124, 0.4524, 0.5501], ["Be", 0.4596, 0.9137, 0.0766], ["Be", 0.1016, 0.7723, 0.6703], ["Be", 0.6385, 0.3148, 0.1798], ["Be", 0.4226, 0.0416, 0.5019], ["O", 0.6193, 0.5341, 0.7737], ["O", 0.2096, 0.0504, 0.7495], ["Be", 0.7509, 0.5478, 0.4502], ["Be", 0.2742, 0.4188, 0.8293], ["O", 0.6912, 0.7185, 0.1332], ["O", 0.8934, 0.8561, 0.28], ["O", 0.9251, 0.3886, 0.0125], ["O", 0.2628, 0.8741, 0.2939], ["Be", 0.595, 0.0428, 0.1725], ["Be", 0.1265, 0.7609, 0.9837], ["O", 0.4586, 0.8932, 0.7747], ["Hf", 0.4149, 0.7881, 0.6435], ["Be", 0.2684, 0.6739, 0.8225], ["Be", 0.487, 0.5371, 0.8359], ["Be", 0.2544, 0.0934, 0.6128], ["Be", 0.8256, 0.1167, 0.4531], ["O", 0.0871, 0.9732, 0.1773], ["O", 0.8103, 0.613, 0.7113], ["O", 0.5131, 0.381, 0.1687], ["Be", 0.4877, 0.2194, 0.6962], ["O", 0.0968, 0.9059, 0.93], ["O", 0.2757, 0.0057, 0.4914], ["Be", 0.974, 0.8659, 0.1572], ["O", 0.1483, 0.1437, 0.0029], ["O", 0.9027, 0.5966, 0.16], ["Be", 0.653, 0.0885, 0.9589], ["Be", 0.9603, 0.8342, 0.9247], ["Be", 0.8115, 0.3033, 0.031], ["O", 0.6699, 0.8194, 0.3497], ["O", 0.7439, 0.2314, 0.4455], ["O", 0.3658, 0.5601, 0.1085], ["O", 0.3591, 0.3261, 0.4219], ["O", 0.2876, 0.5539, 0.3633], ["Be", 0.1044, 0.5233, 0.6857], ["Hf", 0.1392, 0.1975, 0.8271], ["Be", 0.3661, 0.4661, 0.4341], ["Be", 0.6397, 0.1509, 0.3794], ["O", 0.0837, 0.892, 0.4446], ["O", 0.1834, 0.3594, 0.9395], ["O", 0.8731, 0.6041, 0.4762], ["Be", 0.5831, 0.6977, 0.0523], ["O", 0.7238, 0.9846, 0.1698], ["Hf", 0.1379, 0.065, 0.3477], ["Hf", 0.9612, 0.7508, 0.4055], ["Be", 0.9188, 0.3369, 0.7228], ["Be", 0.6889, 0.2672, 0.8335], ["Be", 0.4496, 0.2923, 0.9042], ["Be", 0.9079, 0.6207, 0.6122], ["O", 0.0831, 0.6536, 0.3229], ["O", 0.9976, 0.4497, 0.766], ["O", 0.0874, 0.7627, 0.1283], ["Be", 0.5401, 0.6067, 0.392], ["Hf", 0.0528, 0.4983, 0.938], ["Be", 0.7931, 0.3325, 0.5228], ["Be", 0.3452, 0.9736, 0.224], ["Be", 0.1505, 0.5389, 0.3613], ["O", 0.5317, 0.0468, 0.0353], ["Be", 0.0416, 0.3967, 0.4857], ["Be", 0.9941, 0.9488, 0.5471], ["O", 0.8658, 0.8161, 0.8188], ["O", 0.0328, 0.9036, 0.6819], ["O", 0.2999, 0.1065, 0.2645], ["Be", 0.1632, 0.8531, 0.2011], ["O", 0.3203, 0.9755, 0.071], ["O", 0.4853, 0.5183, 0.4849], ["O", 0.2244, 0.7925, 0.7351], ["O", 0.7301, 0.0225, 0.407], ["O", 0.5223, 0.3154, 0.6028], ["O", 0.3712, 0.2211, 0.0008], ["Be", 0.8749, 0.6706, 0.8403], ["O", 0.67, 0.5842, 0.3456], ["O", 0.4662, 0.7134, 0.3394], ["Be", 0.5699, 0.4317, 0.554], ["O", 0.5998, 0.7305, 0.6074], ["Be", 0.4849, 0.4917, 0.0854], ["Be", 0.4983, 0.787, 0.8617], ["O", 0.2932, 0.7569, 0.5011], ["Be", 0.2527, 0.4824, 0.1392], ["Be", 0.7602, 0.9256, 0.2925], ["O", 0.0184, 0.6841, 0.9092], ["O", 0.1535, 0.1956, 0.5538], ["Be", 0.7274, 0.8768, 0.8296], ["O", 0.2524, 0.7113, 0.9596], ["O", 0.6406, 0.7494, 0.8459], ["O", 0.9856, 0.2064, 0.7356], ["O", 0.8849, 0.8393, 0.0488], ["Be", 0.441, 0.2417, 0.514], ["Be", 0.6628, 0.6692, 0.7212], ["O", 0.4128, 0.4237, 0.873], ["Be", 0.2368, 0.8724, 0.4444], ["O", 0.9519, 0.0827, 0.5072], ["O", 0.063, 0.203, 0.2833], ["O", 0.5658, 0.5675, 0.9943], ["O", 0.8719, 0.8457, 0.5445], ["Be", 0.672, 0.5977, 0.9026], ["O", 0.4964, 0.1459, 0.4185], ["O", 0.0424, 0.6551, 0.6285], ["O", 0.9329, 0.3301, 0.5531], ["Be", 0.3967, 0.0868, 0.0185], ["Be", 0.8608, 0.4659, 0.1219], ["Hf", 0.6787, 0.8865, 0.5387], ["O", 0.4974, 0.9167, 0.5033], ["O", 0.2484, 0.3372, 0.1796], ["Be", 0.3363, 0.6858, 0.3866], ["O", 0.74, 0.9451, 0.6957], ["O", 0.7207, 0.9706, 0.9332], ["Be", 0.124, 0.3239, 0.265], ["O", 0.4888, 0.9395, 0.2276], ["Hf", 0.4127, 0.2498, 0.2661], ["Be", 0.3583, 0.6813, 0.0371], ["Be", 0.1525, 0.9223, 0.7855], ["Be", 0.7717, 0.9266, 0.0536], ["Be", 0.7346, 0.4748, 0.707], ["Be", 0.0462, 0.6275, 0.1786], ["O", 0.4194, 0.6625, 0.7928], ["O", 0.1249, 0.528, 0.1115], ["O", 0.7286, 0.2146, 0.9598], ["O", 0.2034, 0.5442, 0.7948], ["Be", 0.5229, 0.8441, 0.3355], ["O", 0.7749, 0.3445, 0.7512], ["Be", 0.821, 0.6829, 0.0742]]}, "structure_after_r2scan": {"lattice_angstrom": [[10.959, -0.112, -0.042], [-0.112, 11.039, 0.15], [-0.042, 0.15, 11.021]], "sites_fractional": [["Be", 0.881, 0.881, 0.6916], ["O", 0.8015, 0.6093, 0.9486], ["O", 0.3921, 0.1462, 0.6146], ["Be", 0.6981, 0.7049, 0.2718], ["O", 0.6001, 0.1799, 0.2286], ["Be", 0.2093, 0.33, 0.6188], ["Be", 0.2274, 0.2582, 0.0424], ["O", 0.083, 0.4139, 0.3594], ["O", 0.2736, 0.3178, 0.7438], ["Be", 0.0046, 0.1951, 0.5979], ["O", 0.7557, 0.3646, 0.1399], ["O", 0.1481, 0.4467, 0.5776], ["O", 0.4749, 0.7769, 0.0243], ["Be", 0.1395, 0.0033, 0.0303], ["O", 0.5398, 0.2373, 0.8219], ["O", 0.714, 0.4522, 0.5519], ["Be", 0.4607, 0.9114, 0.0696], ["Be", 0.1029, 0.7753, 0.6728], ["Be", 0.6329, 0.3088, 0.1645], ["Be", 0.4221, 0.0506, 0.5071], ["O", 0.616, 0.5342, 0.7721], ["O", 0.213, 0.05, 0.7524], ["Be", 0.7546, 0.5486, 0.4537], ["Be", 0.2757, 0.4238, 0.8417], ["O", 0.6925, 0.7159, 0.1346], ["O", 0.8931, 0.8464, 0.2798], ["O", 0.9225, 0.3866, 0.0085], ["O", 0.2609, 0.8763, 0.2921], ["Be", 0.5976, 0.0432, 0.1678], ["Be", 0.1251, 0.7574, 0.9834], ["O", 0.4602, 0.8942, 0.789], ["Hf", 0.4153, 0.7996, 0.6529], ["Be", 0.27, 0.6768, 0.8262], ["Be", 0.4895, 0.5421, 0.8443], ["Be", 0.2509, 0.0995, 0.6131], ["Be", 0.8269, 0.1193, 0.4567], ["O", 0.0854, 0.9673, 0.169], ["O", 0.8099, 0.6149, 0.7125], ["O", 0.507, 0.3692, 0.1453], ["Be", 0.4774, 0.2298, 0.6958], ["O", 0.0944, 0.9034, 0.9281], ["O", 0.2731, 0.0151, 0.4866], ["Be", 0.9727, 0.8552, 0.1564], ["O", 0.1415, 0.1401, 0.9984], ["O", 0.9005, 0.5899, 0.1572], ["Be", 0.6564, 0.0817, 0.9574], ["Be", 0.9591, 0.8331, 0.9239], ["Be", 0.8087, 0.3002, 0.0265], ["O", 0.6696, 0.8225, 0.3456], ["O", 0.744, 0.2321, 0.4479], ["O", 0.3637, 0.5553, 0.1056], ["O", 0.3628, 0.329, 0.413], ["O", 0.2862, 0.5592, 0.369], ["Be", 0.1069, 0.5266, 0.6881], ["Hf", 0.1458, 0.1987, 0.8228], ["Be", 0.3682, 0.4676, 0.4301], ["Be", 0.6411, 0.1527, 0.377], ["O", 0.0848, 0.8969, 0.4446], ["O", 0.1803, 0.3584, 0.9418], ["O", 0.8775, 0.6029, 0.4816], ["Be", 0.5807, 0.6894, 0.0602], ["O", 0.7271, 0.9846, 0.1649], ["Hf", 0.1432, 0.0542, 0.3311], ["Hf", 0.9677, 0.7502, 0.4122], ["Be", 0.9179, 0.3384, 0.7276], ["Be", 0.6828, 0.2692, 0.833], ["Be", 0.4446, 0.2916, 0.9082], ["Be", 0.9106, 0.6184, 0.6173], ["O", 0.0777, 0.6479, 0.325], ["O", 0.9963, 0.4547, 0.7646], ["O", 0.0866, 0.7578, 0.1283], ["Be", 0.5433, 0.612, 0.393], ["Hf", 0.0524, 0.4968, 0.9379], ["Be", 0.7922, 0.332, 0.527], ["Be", 0.3483, 0.9708, 0.2163], ["Be", 0.1501, 0.5368, 0.3641], ["O", 0.5326, 0.0458, 0.0293], ["Be", 0.0457, 0.3934, 0.4932], ["Be", 0.9942, 0.9518, 0.5472], ["O", 0.8664, 0.8156, 0.818], ["O", 0.0351, 0.9032, 0.6813], ["O", 0.3044, 0.1033, 0.2513], ["Be", 0.1664, 0.8498, 0.1939], ["O", 0.3225, 0.9683, 0.0668], ["O", 0.4869, 0.5206, 0.4828], ["O", 0.2262, 0.7956, 0.7375], ["O", 0.7342, 0.025, 0.4019], ["O", 0.5225, 0.3184, 0.5984], ["O", 0.3625, 0.2138, 0.9965], ["Be", 0.8739, 0.6708, 0.841], ["O", 0.6743, 0.591, 0.3508], ["O", 0.4654, 0.7141, 0.3367], ["Be", 0.5713, 0.4358, 0.5531], ["O", 0.5959, 0.7324, 0.6056], ["Be", 0.4677, 0.477, 0.0528], ["Be", 0.5013, 0.7837, 0.8677], ["O", 0.2988, 0.7645, 0.5029], ["Be", 0.2495, 0.4783, 0.1374], ["Be", 0.7633, 0.9284, 0.2906], ["O", 0.0181, 0.682, 0.9087], ["O", 0.1525, 0.2064, 0.5804], ["Be", 0.7281, 0.875, 0.8262], ["O", 0.2522, 0.7136, 0.9618], ["O", 0.6422, 0.7477, 0.8419], ["O", 0.9838, 0.2091, 0.7474], ["O", 0.8839, 0.8346, 0.0476], ["Be", 0.4429, 0.2463, 0.5081], ["Be", 0.6597, 0.6698, 0.7182], ["O", 0.4142, 0.4297, 0.9014], ["Be", 0.24, 0.8775, 0.4455], ["O", 0.9487, 0.0853, 0.52], ["O", 0.0654, 0.1974, 0.2883], ["O", 0.5645, 0.5701, 0.9897], ["O", 0.8725, 0.8456, 0.5435], ["Be", 0.6715, 0.6033, 0.9008], ["O", 0.4972, 0.1496, 0.4171], ["O", 0.0457, 0.6591, 0.6283], ["O", 0.9327, 0.3295, 0.5597], ["Be", 0.3954, 0.0821, 0.0119], ["Be", 0.8568, 0.4629, 0.1139], ["Hf", 0.6764, 0.8885, 0.5363], ["O", 0.4991, 0.934, 0.5332], ["O", 0.245, 0.3334, 0.1784], ["Be", 0.3378, 0.6889, 0.3929], ["O", 0.7422, 0.9427, 0.6917], ["O", 0.7208, 0.965, 0.9307], ["Be", 0.1239, 0.3209, 0.2693], ["O", 0.4911, 0.9379, 0.2211], ["Hf", 0.4127, 0.2498, 0.2601], ["Be", 0.3573, 0.6795, 0.0397], ["Be", 0.1527, 0.9233, 0.7858], ["Be", 0.7719, 0.9213, 0.052], ["Be", 0.7334, 0.4769, 0.7101], ["Be", 0.043, 0.6215, 0.1801], ["O", 0.4196, 0.6639, 0.7988], ["O", 0.1219, 0.525, 0.1134], ["O", 0.7259, 0.2099, 0.9565], ["O", 0.2055, 0.5463, 0.8002], ["Be", 0.531, 0.8335, 0.308], ["O", 0.7735, 0.347, 0.7546], ["Be", 0.8204, 0.6784, 0.0732]]}, "run_times": ["r²SCAN and HSE06 on the channel's crystal in our DFT code (4 atoms): 11 s on 16 vCPUs (Intel Xeon).", "melt, quench and vibrations of the glass with PET-MAD, 6 runs (141 atoms): 4,063 to 6,472 s each on 4 vCPUs (AMD EPYC).", "r²SCAN relaxation of the glass in our DFT code, 6 runs (141 atoms): 141 to 442 s each on 16 vCPUs (AMD EPYC, Intel Xeon).", "levels of the glass in our DFT code, once with HSE06 and twice with dielectric-dependent PBE0, 6 runs (141 atoms): 190 to 374 s each on 16 vCPUs (AMD EPYC).", "melt and quench of the insulator on the channel with PET-MAD, 10 runs (324 atoms): 1,219 to 5,759 s each on 16 vCPUs (AMD EPYC, Intel Xeon).", "r²SCAN relaxation of the stack in our DFT code, 10 runs (414 atoms): 370 to 693 s each on 16 vCPUs (AMD EPYC, Intel Xeon)."]}